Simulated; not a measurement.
{"reaction": "TeH(hmds) → Te + SiMe3(NHSiMe3)", "what": "Reductive elimination of H–hmds from (bis(trimethylsilyl)amido)hydridotellurium, in the gas", "ligands": {"hmds": "bis(trimethylsilyl)amido"}, "about": "Each species is calculated as one uncharged molecule in vacuum, in its lowest form found, whatever its form in a real solid, liquid or vapour. Molecules are chosen to fill series, and some have never been made.", "series": ["Reductive elimination of H–hmds from MH(hmds), in the gas", "Reductive elimination of H–X from TeHX, in the gas"], "method": {"program": "The DFT code, in Gaussian basis sets, with all electrons and scalar relativity (X2C).", "structures": "Shapes, conformers and spins were searched with the learned potential OrbMol-v2. The lowest few of each spin were then relaxed in PBE0-D3(BJ), which also gave the harmonic vibrations. That used x2c-TZVPPall on C and H, and the energies' basis on other atoms.", "energies": "Single points on those structures, each with a search for lower electronic states, in x2c-TZVPPall (quadruple zeta from K on) with added diffuse functions, and with no counterpoise correction. Open shells are unrestricted, and so is a singlet where that lowers it. Each species has the spin that is lowest in ωB97M-V, which is the main method. ωB97M(2) is a double hybrid.", "CCSD(T)": "On restricted Hartree–Fock orbitals, in x2c-TZVPPall, plus MP2's change on going to x2c-QZVPPall with added diffuse functions. Hf to Hg instead have cc-pwCVTZ-PP and cc-pwCVQZ-PP, with core potentials. The valence is correlated, with any shells just under it, and the rest is frozen. It isn't extrapolated to a complete basis.", "thermal_terms": "An ideal gas at 1 bar, of rigid rotors with PBE0-D3(BJ)'s unscaled harmonic vibrations. The entropy of modes under about 100 cm⁻¹ is damped by Grimme's formula. Only one conformer counts, so entropies and free energies of floppy molecules are rough. All the methods share these terms, and the spin–orbit shift.", "charges_and_bond_orders": "Intrinsic charges and spin populations come from the DFT code's own form of intrinsic atomic orbitals, and bond orders are Wiberg–Mayer indices in similar orbitals.", "spin_orbit_coupling": "Only degenerate radicals' first-order lowering is counted, from their PBE0 orbitals, or for a free atom from the DFT code's built-in PBE atom."}, "check_against_measurements": "This reaction counts as unchecked, as the check had too few cases like it. On 16 measured enthalpies of reductive elimination (of H2, CH4, SiH4 or a halogen, mostly from groups 13 and 14), ωB97M-V is off by a mean of 11 kJ/mol (3.7%), and passes the marks that were set beforehand.", "check_of_the_search": "Of 139 random reactions that were searched again, with 2.5 times the effort and other random starts, 0 of 263 species and 2 of 32 saddles came out over 4 kJ/mol lower. The largest fall in a barrier was 41 kJ/mol (13%). The reaction enthalpies moved by a mean of 0.1 kJ/mol (0.04%). That leaves out 1 whose repeat hadn't ended.", "doubts": ["Te has a degenerate ground state, whose spin–orbit lowering (about 27 kJ/mol to first order) is treated only roughly, and may be missed in part or wholly. Every method shares that error."], "products_less_reactants": {"enthalpy_at_298_K_kJ_per_mol": {"ωB97M-V": 41.3, "PBE0-D3(BJ)": 53.1, "r²SCAN-D4": 44.9, "ωB97M(2)": 52.6, "CCSD(T)": 48.7}, "agreement": "The 5 values agree on its sign. They span 12 kJ/mol, or 29% of ωB97M-V's.", "its_parts_kJ_per_mol": {"ωB97M-V electronic energy": 59.3, "spin–orbit shift": -26.6, "PBE0-D3(BJ) zero-point energy": 6.9, "heating to 298 K": 1.8}, "PBE0-D3(BJ)_entropy_at_298_K_J_per_mol_K": 133, "ωB97M-V_Gibbs_energy_at_1_bar_kJ_per_mol": {"298 K": 2, "500 K": -26, "700 K": -53}, "D3(BJ)_dispersion's_part_of_PBE0's_value_kJ_per_mol": 21.2}, "barrier": {"path": "One step, in the reactant's spin, in which a hydrogen moves from the centre to the ligand, which leaves. No other mechanism was searched, and one may be faster. No saddle in the product's spin was searched, nor the crossing to it, so the real rate may be higher or lower by powers of ten.", "search": "It's the lowest found in 32 tries with the learned potential OrbMol-v2, refined in PBE0-D3(BJ). Only the potential's own saddle, which lies close by, was followed downhill to both sides.", "check_against_measurements": "This reaction counts as unchecked, as the check had too few cases like it. A check on 9 measured activation energies (of β-hydride elimination from alkyls of B, Al and Ga, and of the decay of SiH4, Si2H6 and GeH4) missed its marks, as only 5 gave a saddle in PBE0. With ωB97M-V added for such saddles, 9 of the same cases give one, and ωB97M-V is off by a mean of 10 kJ/mol (6.3%), and most on Si2H6, whose saddle lies under its products. Its changes between like molecules are 83% off, and too few are clear for a verdict.", "notes": ["The saddle is a singlet, and leads to products of that spin or to their complex. Reaching the triplet product needs a change of spin, and a saddle in that spin may lie lower."], "from_the_separate_reactants_to_the_saddle_without_tunnelling": {"enthalpy_at_298_K_kJ_per_mol": {"ωB97M-V": 146.2, "PBE0-D3(BJ)": 135.5, "r²SCAN-D4": 128.5, "ωB97M(2)": 139.5, "CCSD(T)": 135.0}, "agreement": "The 5 values agree on its sign. They span 18 kJ/mol, or 12% of ωB97M-V's.", "its_parts_kJ_per_mol": {"ωB97M-V electronic energy": 153.5, "spin–orbit shift": -2.1, "PBE0-D3(BJ) zero-point energy": -4.6, "heating to 298 K": -0.6}, "PBE0-D3(BJ)_entropy_at_298_K_J_per_mol_K": -2, "ωB97M-V_Gibbs_energy_at_1_bar_kJ_per_mol": {"298 K": 147, "500 K": 148, "700 K": 149}, "D3(BJ)_dispersion's_part_of_PBE0's_value_kJ_per_mol": -0.3}, "saddle_in_PBE0-D3(BJ)": {"imaginary_wavenumber_cm⁻¹": 1429, "breaking": [{"bond": "Te–H", "length_Å": 1.736, "order": 0.7}, {"bond": "Te–N", "length_Å": 2.204, "order": 0.9}], "forming": [{"bond": "N–H", "length_Å": 1.529, "order": 0.26}], "moving_hydrogen's_intrinsic_charge_e": 0.16, "centre's_intrinsic_charge_e": 0.0, "atoms_Å": "Te 0.000 0.000 0.000; H -0.205 0.468 -1.659; C 3.680 1.097 -0.469; Si 2.475 1.003 -1.894; C 3.051 2.115 -3.286; C 2.396 -0.732 -2.580; N 0.874 1.507 -1.351; Si 0.240 3.101 -0.939; C -1.609 3.107 -1.194; C 0.984 4.397 -2.066; C 0.674 3.541 0.825; H 3.811 2.127 -0.130; H 3.334 0.501 0.379; H 4.660 0.716 -0.766; H 2.303 2.184 -4.078; H 3.952 1.673 -3.720; H 3.300 3.125 -2.962; H 1.614 -0.821 -3.337; H 3.351 -0.963 -3.059; H 2.208 -1.480 -1.810; H -2.002 4.108 -0.996; H -2.118 2.405 -0.532; H -1.860 2.847 -2.225; H 0.883 4.142 -3.121; H 0.447 5.335 -1.896; H 2.038 4.581 -1.853; H 0.226 2.847 1.539; H 0.310 4.544 1.062; H 1.756 3.534 0.976"}}, "rates": {"method": "Transition-state theory for this one path, with no tunnelling or recrossing. It's capped where the step or its reverse would outrun the collisions of hard spheres 5 Å across. No saddle in the product's spin was searched, nor the crossing to it, so the real rate may be higher or lower by powers of ten. It's the forward rate alone, in the high-pressure limit, so a small molecule at a reactor's pressure can be far slower, and a surface far faster. The rates aren't checked against measurements, and an error of 10 kJ/mol changes one 8-fold at 300 °C. The methods share their entropies, whose error can be tenfold too, and isn't in the spread.", "200 °C": {"log10_of_the_rate_per_s": {"ωB97M-V": -3.3, "PBE0-D3(BJ)": -2.1, "r²SCAN-D4": -1.4, "ωB97M(2)": -2.6, "CCSD(T)": -2.1}, "spread_across_methods_in_powers_of_ten": 2.0, "in_ωB97M-V": {"set_by": "the saddle", "ΔH_kJ_per_mol": 145, "log10_of_the_prefactor_of_exp(−ΔH/RT)_per_s": 12.7}}, "300 °C": {"log10_of_the_rate_per_s": {"ωB97M-V": -0.4, "PBE0-D3(BJ)": 0.5, "r²SCAN-D4": 1.2, "ωB97M(2)": 0.2, "CCSD(T)": 0.6}, "spread_across_methods_in_powers_of_ten": 1.6, "in_ωB97M-V": {"set_by": "the saddle", "ΔH_kJ_per_mol": 145, "log10_of_the_prefactor_of_exp(−ΔH/RT)_per_s": 12.7}}, "400 °C": {"log10_of_the_rate_per_s": {"ωB97M-V": 1.6, "PBE0-D3(BJ)": 2.4, "r²SCAN-D4": 2.9, "ωB97M(2)": 2.1, "CCSD(T)": 2.4}, "spread_across_methods_in_powers_of_ten": 1.4, "in_ωB97M-V": {"set_by": "the saddle", "ΔH_kJ_per_mol": 144, "log10_of_the_prefactor_of_exp(−ΔH/RT)_per_s": 12.8}}}, "species": [{"species": "TeH(hmds)", "name": "(bis(trimethylsilyl)amido)hydridotellurium", "formula": "C6H19NSi2Te", "spin": "singlet", "starts_relaxed": {"by the learned potential": 32, "by DFT, until clearly higher": 3}, "in_PBE0-D3(BJ)": {"bonds_to_the_centre": [{"ligand": "H", "count": 1, "distances_Å": {"Te–H": 1.671}, "bond_order": 0.95, "relaxed_force_constant_N_per_m": 253, "ligand's_intrinsic_charge_e": -0.05}, {"ligand": "hmds", "count": 1, "distances_Å": {"Te–N": 2.028}, "bond_order": 0.91, "relaxed_force_constant_N_per_m": 277, "ligand's_intrinsic_charge_e": -0.3}], "angles_degrees": {"H–Te–N": [97]}, "centre's_charge_e": {"intrinsic": 0.35, "Bader": 0.69}, "dipole_moment_D": 0.41, "highest_filled_level_eV": -6.13, "orbital_gap_eV": 5.03, "zero_point_energy_kJ_per_mol": 618.0, "entropy_at_298_K_J_per_mol_K": 569, "strongest_harmonic_infrared_bands_[cm⁻¹,km/mol]": [[837, 126], [859, 143], [887, 287], [947, 452], [1271, 162]], "atoms_Å": "Te 0.000 0.000 0.000; H -1.640 -0.245 -0.205; C -1.927 3.155 -0.423; Si -0.125 3.014 -0.912; C 0.199 4.253 -2.279; C 0.969 3.469 0.535; N 0.239 1.387 -1.460; Si 0.328 0.838 -3.124; C 0.763 -0.977 -3.218; C 1.665 1.767 -4.051; C -1.328 1.098 -3.964; H -2.173 2.491 0.408; H -2.577 2.900 -1.264; H -2.161 4.177 -0.114; H -0.373 4.055 -3.186; H 1.257 4.306 -2.541; H -0.100 5.239 -1.913; H 0.786 4.507 0.827; H 0.783 2.839 1.405; H 2.023 3.377 0.265; H 1.694 -1.200 -2.694; H 0.898 -1.238 -4.271; H -0.013 -1.623 -2.806; H 1.835 1.280 -5.015; H 1.410 2.808 -4.247; H 2.605 1.745 -3.496; H -2.111 0.535 -3.450; H -1.622 2.150 -3.966; H -1.298 0.759 -5.002"}}, {"species": "Te", "name": "tellurium atom", "formula": "Te", "spin": "triplet", "⟨S²⟩_in_ωB97M-V": 2.003, "spins_tried": ["singlet", "triplet"], "electronic_energies_of_other_low_spins_over_this_one_kJ_per_mol": {"broken-symmetry singlet (a mixture of spins, with ⟨S²⟩ = 1.01 in ωB97M-V)": {"ωB97M-V": 29.7, "PBE0-D3(BJ)": 32.4, "r²SCAN-D4": 31.2, "ωB97M(2)": 35.5}}, "in_PBE0-D3(BJ)": {"centre's_intrinsic_spin_population": 2.0, "dipole_moment_D": 0.0, "highest_filled_level_eV": -6.29, "orbital_gap_eV": 2.26, "zero_point_energy_kJ_per_mol": 0.0, "entropy_at_298_K_J_per_mol_K": 183, "atoms_Å": "Te 0.000 0.000 0.000"}}, {"species": "SiMe3(NHSiMe3)", "name": "hexamethyldisilazane", "formula": "C6H19NSi2", "smiles": "C[Si](C)(C)N[Si](C)(C)C", "spin": "singlet"}], "run_times": ["search over shapes, conformers and spins, with the learned potential OrbMol-v2, 2 runs (28 to 29 atoms): 92 to 100 s each on 4 vCPUs (AMD EPYC, Intel Xeon).", "PBE0-D3(BJ) relaxations and vibrations, in the DFT code, 2 runs (28 to 29 atoms): 81 to 440 s each on 16 vCPUs (AMD EPYC).", "single points in four functionals, with PBE0's charges and bond orders, in the DFT code, 3 runs (28 to 29 atoms): 120 to 374 s each on 16 vCPUs (AMD EPYC).", "PBE0-D3(BJ) relaxations and vibrations, in the DFT code (1 atoms): 31 s on 4 vCPUs (AMD EPYC).", "single points in four functionals, with PBE0's charges and bond orders, in the DFT code, 2 runs (1 atoms): 12 to 26 s each on 4 vCPUs (AMD EPYC).", "PBE0 single points without and with spin–orbit coupling, in the DFT code, 3 runs (28 to 29 atoms): 22 to 52 s each on 8 vCPUs (AMD EPYC).", "CCSD(T) in a triple-zeta basis, and MP2 in a quadruple-zeta one, in the DFT code, 2 runs (29 atoms): 41 to 50 s each on one H200.", "PBE0 single points without and with spin–orbit coupling, in the DFT code (1 atoms): 10 s on 4 vCPUs (AMD EPYC).", "CCSD(T) in a triple-zeta basis, and MP2 in a quadruple-zeta one, in the DFT code (1 atoms): 10 s on 4 vCPUs (AMD EPYC).", "CCSD(T) in a triple-zeta basis, and MP2 in a quadruple-zeta one, in the DFT code (28 atoms): 26 s on one H100.", "search for the saddle point, with the learned potential OrbMol-v2 (29 atoms): 627 s on 4 vCPUs (AMD EPYC).", "PBE0-D3(BJ) saddle search and vibrations, in the DFT code (29 atoms): 268 s on 16 vCPUs (AMD EPYC)."]}